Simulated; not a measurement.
{"formula": "CsBaZnF6", "space_group": "Imma", "property": "orbital make-up of the electronic states", "method": {"name": "r²SCAN, with Löwdin's projections of the states", "program": "our DFT code", "known_error": "In our tests on 61 crystals, our DFT code and VASP agreed within 0.05 eV on a centre and 1 point on a share nine times in ten, but another choice of orbitals often changes a share by 10 to 60% of itself, and typically moves a centre by 0.1 eV, or by 0.3 for an early metal's d and 0.7 for a metal's p."}, "notes": ["Our DFT code projects the states on free atoms' orbitals, made orthogonal by Löwdin's method, and our own script averages over energy, so counts and shares are approximate.", "A shell's centre is the mean energy of the middle 80% of its filled states, over all its element's atoms, and its marks are the means around their 10% and 90% points. Its count includes its share of the bonds, so a formally empty shell has one too.", "What a shell has below the lowest energy that is counted, as in the 2s bands of N, O and F, is left out, so its count can be short.", "In our tests against measurement (in arXiv:1505.05245 and arXiv:2007.11150), r²SCAN put the d states of Zn and Cd 1.6 to 3.2 eV too high.", "The shares of the highest filled and the lowest empty state are means over any states that are degenerate with them. Those within 0.3 eV can differ, since a flatter band nearby can outweigh that state.", "The rest of the states lies in shells that aren't named, such as most elements' outer s, or in no orbital, as between the atoms. Most metals' empty p shells aren't projected on, so their neighbours' counts and shares take in part of that weight.", "The empty d shell of Ba is projected on for the shares, and not for the counts.", "The empty d shell of Cs isn't projected on, so the other atoms' shares take in part of that weight.", "The d shell of Ba is wide enough to take in part of the neighbours' states, so its weight in the filled states can be too high.", "These states are calculated without spin–orbit coupling, which would split Ba 5p and Cs 5p.", "The remaining notes are on the crystal's structure and ground state.", "By the formula's charges, its anions' p bands have holes, which r²SCAN tends to spread too far. A real crystal would probably trap those, on single anions or between two, and so have a wider gap.", "r²SCAN can choose the wrong magnetic order, or give one to a crystal that really has none."], "structure": {"cell": {"a": 7.896, "b": 8.343, "c": 10.281}, "sites": [["Cs", "4e", 0, 0.25, 0.5906], ["Ba", "4a", 0, 0, 0], ["Zn", "4c", 0.25, 0.25, 0.25], ["F", "4e", 0, 0.25, 0.1783], ["F", "4e", 0, 0.25, 0.8658], ["F", "16j", 0.2087, 0.0905, 0.3745]], "relaxed_in": "r²SCAN", "starting_structure": "a calculated one from the Alexandria database"}, "values": {"filled_shells": {"Cs 5p": {"electrons_per_atom": 6.0, "centre_eV": -4.55, "lower_mark_eV": -4.9, "upper_mark_eV": -3.5}, "Ba 5p": {"electrons_per_atom": 5.9, "centre_eV": -8.63, "lower_mark_eV": -8.7, "upper_mark_eV": -7.1}, "Zn 3d": {"electrons_per_atom": 9.6, "centre_eV": -4.74, "lower_mark_eV": -5.6, "upper_mark_eV": -2.1}, "F 2p": {"electrons_per_atom": 5.7, "centre_eV": -1.53, "lower_mark_eV": -4.0, "upper_mark_eV": -0.5}}, "shares_within_0.3_eV_of_the_valence_band_top_percent": {"F 2p": 87, "Zn 3d": 5, "Ba 5d": 1, "the rest": 7}, "shares_within_0.3_eV_of_the_conduction_band_bottom_percent": {"F 2p": 71, "Zn 3d": 27, "the rest": 2}, "shares_of_the_highest_filled_state_percent": {"F 2p": 91, "the rest": 9}, "shares_of_the_lowest_empty_state_percent": {"F 2p": 70, "Zn 3d": 28, "Ba 5d": 1, "the rest": 2}}, "ground_state": {"method": "r²SCAN", "program": "our DFT code", "energy_above_hull_meV_per_atom": 31, "magnetic_order": "antiferromagnetic"}, "notes_on_the_results": {"notes": ["Energies are from the valence-band top, and states are counted down to −12 eV, or −17 for Cs 5p, Ba 5p and Zn 3d. A shell may have gaps between its marks, so its centre is a mean and needn't be a level. Weight in a distant band can pull a mark far out, and the centre too.", "The highest energy at which Cs 5p holds most of the states is −4.36 eV, and the next band begins 0.15 eV above that. The highest energy at which Ba 5p holds most of the states is −8.31 eV, and the next band begins 2.05 eV above that."]}, "run_times": {"this_property": ["Our DFT code, r²SCAN single point with density of states, 2 runs (18 atoms, 5×5×5 k-mesh, 10×10×10 k-mesh for the density of states, spin-polarised): 2.6 to 3.0 min each on 16 vCPUs (Intel Xeon).", "Of these, the runs added for the analysis of the shells (methods run: r²SCAN) used 49 vCPU-minutes.", "Of these, the runs added for the analysis of the band edges (methods run: r²SCAN) used 41 vCPU-minutes.", "A calculation may also rest on runs that weren't added for it."]}}